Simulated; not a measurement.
{"material": "amorphous Cu₅₈Si₂₈P₁₄", "nominal_atomic_percent": {"Cu": 58.0, "P": 14.0, "Si": 28.0}, "how_its_cells_were_made": "The learned potential PET-MAD-S 1.6 cooled 6 melts of about 100 atoms (starting temperature 1100 to 1200 K) at 12 to 13 K/ps, with its pressure corrected to DFT's, to 45% of their starting temperature, and then to 300 K in a few ps. VASP, in r²SCAN at one k-point, without spin, then relaxed each glass's atoms and volume at 0 K. So fast a quench leaves more disorder than a real glass has, and the composition may really crystallise or unmix.", "cell": "Number 4 of 6. One cell's values scatter about the glass's.", "atoms_in_the_cell": {"Cu": 58, "P": 14, "Si": 28}, "structure": {"method": "A learned potential's quench, relaxed in r²SCAN by VASP.", "cubic_cell_side_angstrom": 11.147, "positions_angstrom": {"Cu": [[2.02, 2.19, 7.18], [6.57, 6.93, 5.73], [7.65, 4.61, 6.24], [3.29, 0.64, 8.67], [8.39, 6.7, 7.49], [1.23, 4.4, 10.68], [9.49, 4.46, 7.87], [1.54, 10.21, 9.15], [4.91, 2.34, 10.06], [5.18, 3.59, 1.03], [9.43, 7.79, 3.41], [3.72, 6.59, 9.06], [0.8, 4.23, 8.19], [9.4, 0.94, 5.63], [10.5, 11.01, 9.83], [0.97, 8.57, 7.22], [10.71, 0.93, 0.96], [0.1, 6.84, 10.9], [11.08, 5.86, 6.07], [9.94, 8.18, 5.95], [6.81, 5.72, 0.8], [1.61, 9.67, 2.68], [6.13, 6.8, 8.52], [5.9, 8.13, 1.79], [3.66, 4.45, 10.37], [0.73, 5.41, 1.75], [10.17, 9.65, 1.82], [2.94, 10.88, 4.61], [8.52, 6.51, 10.2], [10.4, 0.51, 3.38], [10.97, 10.91, 7.27], [6.63, 10.94, 0.43], [3.4, 4.5, 3.75], [10.88, 6.73, 8.43], [5.97, 2.94, 6.94], [3.77, 3.79, 6.21], [2.61, 6.67, 0.3], [4.48, 5.87, 1.78], [7.39, 2.0, 8.93], [9.07, 4.34, 0.58], [0.56, 9.96, 5.04], [4.54, 6.86, 4.23], [7.78, 9.74, 2.57], [8.53, 1.94, 0.01], [0.74, 1.3, 5.31], [1.26, 3.84, 5.45], [8.55, 10.1, 6.95], [3.17, 2.42, 2.34], [4.12, 6.3, 6.62], [2.49, 7.1, 2.88], [6.75, 0.65, 6.35], [9.49, 8.74, 10.68], [4.19, 1.14, 6.3], [2.99, 8.53, 5.72], [1.06, 9.16, 0.27], [6.61, 10.31, 8.9], [3.48, 8.94, 1.23], [9.81, 3.81, 5.19]], "P": [[10.34, 4.95, 9.93], [1.41, 0.92, 10.61], [5.46, 0.99, 8.3], [4.75, 1.22, 1.07], [10.21, 4.37, 2.84], [5.18, 9.32, 10.89], [1.53, 0.89, 3.08], [8.87, 10.86, 0.35], [7.04, 3.6, 10.64], [7.27, 2.5, 3.09], [4.77, 8.46, 7.32], [2.71, 4.4, 1.32], [9.37, 1.13, 8.18], [7.94, 8.51, 8.88]], "Si": [[10.74, 2.54, 6.99], [6.49, 9.44, 6.23], [2.92, 2.25, 4.66], [7.13, 4.58, 8.55], [0.31, 7.69, 1.98], [6.28, 0.5, 2.68], [0.6, 7.75, 4.37], [2.73, 0.07, 1.1], [3.82, 9.51, 9.09], [1.92, 6.28, 7.52], [5.26, 10.89, 4.61], [2.12, 10.75, 6.81], [2.18, 6.05, 5.06], [4.0, 9.05, 3.51], [2.35, 2.74, 9.41], [5.12, 7.04, 10.88], [8.4, 5.72, 2.76], [10.12, 8.99, 8.39], [1.84, 7.89, 9.52], [8.9, 6.21, 5.18], [4.73, 4.53, 8.3], [7.74, 2.5, 5.29], [5.57, 4.84, 5.16], [8.23, 7.64, 1.26], [9.38, 2.38, 2.28], [6.31, 8.59, 4.04], [6.25, 4.61, 2.93], [9.16, 9.98, 4.52]]}}, "density": {"method": "The volume that VASP's r²SCAN gave after the learned potential's quench.", "known_error": "Against 31 measured amorphous metals it was 3% high on average, and its root-mean-square error in a change was 9%.", "g_per_cm3": 5.88}, "resistivity": {"method": "Calculated by the Kubo–Greenwood formula, in r²SCAN without spin, by our plane-wave PAW DFT code, at 500 eV on a shifted 3×3×3 mesh. The formula's delta function is broadened to a half-width of 0.1 eV at 1/e of its height. The conductivity is averaged over the axes. The structure is VASP's relaxed one, with no thermal motion, so the temperature enters only by the Fermi function. Spin–orbit coupling, localisation beyond the cell, and a real sample's impurities, voids and surfaces are left out.", "known_error": "It narrowly missed our bar on 93 measured amorphous metals with under 40% of Mn, Fe and Co. It was about 10% low on average, and the root-mean-square error of the logarithm was 26% (32% among films), against 53% for one constant. By a split made afterwards, the 71 that are based on transition metals give 21% against 28%, with 83% of clearly different pairs in the right order, where our bar is 85%. All ten that measure over 300 µΩ cm came out at 0.4 to 0.7 of that. Only one of the 93 held nitrogen, and none was a boride or phosphide of an early transition metal.", "cautions": ["Some of these results are doubtful; see the notes after them."], "at_300_k_microohm_cm": 209.0, "at_other_broadenings_microohm_cm": {"0.05 eV": 293.0, "0.2 eV": 198.0, "0.4 eV": 179.0}, "notes_on_the_results": {"cautions": ["In this cell, the program found no broadening at which the conductivity is level at 300 K.", "Halving or doubling the broadening changes it by over a fifth, so it isn't converged.", "The ten checked alloys that were calculated at over 200 µΩ cm came out at 0.5 to 1.4 of their measured values, and mostly too low."]}}, "density_of_states": {"method": "Our sums over the same levels, in r²SCAN without spin, by our plane-wave PAW DFT code, each broadened by exp(−x²/s²) with s = 0.15 eV, and counting both spins.", "known_error": "It wasn't checked against measurements. A measured Sommerfeld coefficient is larger than the bare one, by the electrons' coupling to vibrations and spins.", "at_the_fermi_level_per_ev_and_atom": 0.26}, "run_times": ["r²SCAN ground state and Kubo–Greenwood sums in our DFT code (100 atoms): 178 s on 16 vCPUs (AMD EPYC)."]}